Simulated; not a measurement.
{"formula": "KH", "space_group": "Fm-3m", "property": "relaxed structure and ground state", "method": {"name": "r²SCAN0", "program": "dft", "in_general": "The crystal is relaxed with density functional theory in a plane-wave PAW code, using r²SCAN0, a hybrid of r²SCAN with a quarter of exact exchange, with spin. DFT starts from a learned potential's guess (PET-MAD or PET-OMat) where that lies near the starting structure, and from the starting structure too where the guess goes far. A few collinear magnetic orders are tried wherever a moment survives, and the relaxation keeps the starting symmetry unless such an order lowers it. All this is at 0 K, for perfectly ordered crystals, without zero-point energy, spin–orbit coupling, a Hubbard U or long-range dispersion forces. Here r²SCAN relaxes each crystal first and searches its magnetic orders. r²SCAN0 then relaxes it again on a coarser k-mesh, and its energy is corrected to the usual mesh by the change that r²SCAN shows between the two. In HSE06, where we tested it, that leaves an error of about 2 meV per atom in an insulator, and up to 20 in a metal. Where both functionals give a crystal no moments and a gap of over 0.15 eV, and r²SCAN shows that the coarser mesh displaces its structure, that is corrected in the same way."}, "structure": {"cell": {"a": 5.648}, "sites": [["K", "4a", 0, 0, 0], ["H", "4b", 0.5, 0.5, 0.5]], "relaxed_in": "r²SCAN0", "starting_structure": "a measured one from the Crystallography Open Database", "before_relaxation": {"space_group": "Fm-3m", "cell": {"a": 5.7}, "sites": [["K", "4a", 0, 0, 0], ["H", "4b", 0.5, 0.5, 0.5]]}}, "values": {"volume_Å3_per_atom": 22.52, "density_g_per_cm3": 1.48, "formation_energy_eV_per_atom": -0.298, "band_gap_eV": 5.46, "least_direct_gap_eV": 5.46, "magnetic_order": "none"}, "measured": ["Measured at an unlisted temperature: a = 5.700 Å (Wyckoff, Crystal Structures, volume 1, 1963; COD 9008653). The relaxed volume is 2.7% smaller."], "notes_on_the_results": {"notes": ["Relaxed KH: space group Fm-3m, 2 atoms in the primitive cell, 22.52 Å³ per atom, 1.48 g/cm³", "Neighbours: K has 6 H at 2.82 Å [KH₆ octahedron]. H has 6 K at 2.82 Å. The shortest K–K distance is 3.99 Å.", "Formation energy: −0.298 eV per atom, from bcc K (space group Im-3m) and H₂ molecules.", "Magnetism: no moments.", "r²SCAN had relaxed the crystal to 22.64 Å³ per atom.", "Band gap (r²SCAN0): 5.46 eV, direct, at L. On this structure r²SCAN's gap is 3.88 eV, and direct."]}, "run_times": {"this_calculation": ["r²SCAN single point, 3 runs (2 atoms): from 2 s (1,024 k-points) to 3 s (6×6×6 k-mesh, spin-polarised) on 4 vCPUs (AMD EPYC), summing to 7 s.", "r²SCAN relaxation, 2 runs (2 atoms): 3 s (9×9×9 k-mesh, 2 steps) and 4 s (6×6×6 k-mesh, 4 steps) on 4 vCPUs (AMD EPYC).", "r²SCAN0 relaxation (2 atoms, 4×4×4 k-mesh, 4 steps): 4 s on 16 vCPUs (AMD EPYC).", "r²SCAN single point with band energies, 3 runs (2 atoms, 6×6×6 k-mesh): from 2 s (bands at 68 k-points) to 3 s (bands at 22 k-points) on 4 vCPUs (AMD EPYC), summing to 7 s.", "r²SCAN0 single point with band energies (2 atoms, 5×5×5 k-mesh, bands at 1 k-point): 7 s on 16 vCPUs (AMD EPYC).", "Together these used 4.3 vCPU-minutes."]}}